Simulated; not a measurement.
{"film": "amorphous Ga–Zn oxide (Ga:Zn = 1:2)", "defect": "an oxygen vacancy", "method": "Plane-wave PAW DFT in VASP 6.6.1, with the potentials In_d, Ga_d_GW, Zn, O and H, at 450 eV, in a periodic amorphous cell of about 72 metal atoms, made self-consistent at the one k-point (¼, ¼, ¼). Each run begins with a rough one in PBEsol, which in a charged cell gives a BRMIX warning, as it starts from neutral atoms. Every run is a single point at a structure that r²SCAN relaxed in our DFT code, in a cell that a learned potential had quenched. A defect's structure is a minimum from a search about one site. It needn't be the lowest there, nor its charge the stable one. The cell has one defect for about 100 O, and a uniform background cancels any charge. Its O are matched to the perfect film's by the least movement, which also names any vacant site, and a distance from the defect is from the nearest of that site and its H. r²SCAN and LAK are meta-GGAs, and HSE06 is a screened hybrid. A hyperfine coupling, as ESR or ENDOR sees it, is between the cell's one unpaired electron and a nucleus, with the atoms at rest, scalar relativity and no spin–orbit coupling. It has an isotropic (Fermi contact) part and a dipolar one, and its principal values include both. The core's polarisation is included for O, and left out for the metals. The nuclear g-factors are 5.586 for ¹H, −0.758 for ¹⁷O, 1.231 for ¹¹⁵In, 1.344 for ⁶⁹Ga and 0.350 for ⁶⁷Zn, from PySCF's table. An atom's spin is that within its own sphere, so the atoms' spins add up to less than one, and H's small sphere holds only about 37% of a neutral H atom's. The spread is the share of the atoms over which the spin lies, by the participation ratio of their spins' sizes. The pattern's standard deviation is that in field of all the ESR lines together, resolved splittings included, from the couplings of all the cell's In, Ga and H, taken as those isotopes, over all directions, at a g of 2 and in a much greater field. It isn't one line's width, and where one nucleus gives most of it, ESR may see separate lines. In, Ga and Zn count as bonded to O within 2.65, 2.35 and 2.5 Å, and to H within 2.45, 2.2 and 2.25, and H to O within 1.3.", "film's_making": "The film is modelled by 7 cubic, periodic and stoichiometric cells of 156 atoms, with no surface and no hydrogen of their own. A learned potential cooled each from a melt, at 30 K/ps from 1,900 to 700 K, at no pressure. Most compositions were cooled more slowly, but those like this one then tend to crystallise. 1 more of this film's cells was dropped for beginning to crystallise. r²SCAN relaxed the cells to zero pressure, though a cube keeps a shear stress of about 1 GPa, and aged them: it put a vacancy (neutral, and +2) or a proton at each O, or a hydride beside each metal atom, relaxed, undid that and relaxed again, and kept any form that was over 0.04 eV lower with no O–O or metal–metal bond. A wider search can still find lower ones. A sputtered or ALD film isn't made so, and its structure may differ.", "known_errors": "Such a form is almost never the stable one, and many sites have none. Of about 2,100, 99% lay over the mean of the two neighbouring charges in HSE06, and a neutral H atom by 1.7 to 3.2 eV. In eight small radicals in r²SCAN, each element's largest principal values were on average within 3% of those of PySCF with all electrons. In another, whose spin lies in a p orbital of O, r²SCAN's isotropic part there was 50% too large, and HSE06's 4%. At a Zn with spin in its d shell, the core's term that is left out can exceed the isotropic coupling. In six defects' cells in r²SCAN, four k-points moved the largest isotropic coupling by at most 3%, though in three the gap closed, so a larger cell, which wasn't tried, might not hold the electron so. LAK's and HSE06's values are at r²SCAN's structure, and would differ at their own. No second code has repeated a film.", "lab_check": "Against the largest principal values at ten nuclei, of interstitial Zn in ZnSe, H in CaF₂, muonium in MgO and the radicals ZnH, GaO and InO, HSE06's median miss was 5%, with eight within 30%, which passes our bars of 15% and three quarters. r²SCAN's was 5%, and LAK's 6%. But the only Ga and In among them, in GaO and InO, were 46 and 68% too small in HSE06, 30 and 44% in r²SCAN, and 10 and 12% in LAK. We found no measured coupling of a vacancy, or in a film.", "series": "Hyperfine couplings: oxygen vacancies in amorphous Ga–Zn oxide (Ga:Zn = 1:2)", "cell": {"name": "cell 6, site 73, from a later search", "atoms_with_no_defect": "Ga24 Zn48 O84", "side_Å": 12.54, "film's_density_g/cm³": 5.14}, "charge": "+1", "metals_about_the_vacant_site_in_the_perfect_film": "GaZn2", "atoms_within_4_Å_of_the_defect_or_described_below,_by_their_numbers_in_this_cell,_xyz_in_Å": "the vacant site: 0.00 0.00 0.00; Ga 17: -1.31 -0.63 1.15; Zn 46: 2.09 0.25 -0.64; Zn 50: -0.57 1.48 -1.65; O 99: 1.32 1.51 -1.80; O 105: -2.76 -0.95 0.09; O 138: -1.78 0.85 2.18; O 147: -0.91 -2.02 2.22; O 95: -1.38 0.25 -2.83; O 76: -1.43 2.84 -0.64; Zn 44: -2.56 -0.87 -1.81; O 148: 3.08 1.04 0.97; Zn 66: -1.94 2.53 1.27; Zn 53: -0.04 1.50 3.11; O 77: 3.27 -1.27 -0.53; O 143: -0.18 3.13 2.08; Zn 41: 2.85 -0.13 2.59; Zn 47: 0.10 3.88 0.17; O 121: 2.51 -1.93 2.30; Zn 58: 0.84 -2.55 2.91; Zn 33: -4.17 -2.03 0.66; Zn 45: -1.83 -2.36 3.89", "electrons": "one more than O²⁻, OH⁻, H⁻ and H₂ need", "spin's_spread": {"r²SCAN": 0.046, "LAK": 0.049, "HSE06": 0.038}, "atom_with_the_most_spin_in_its_sphere": {"r²SCAN": "Ga 17", "LAK": "Ga 17", "HSE06": "Ga 17"}, "nuclei,_which_are_any_H_and_the_atoms_with_the_most_spin_or_contact_density": [{"nucleus": "⁶⁹Ga of atom 17", "neighbours": "O at 1.79, 1.82 and 1.86 Å; nearest metal Zn at 3.16 Å", "from_the_defect_Å": 1.85, "in_the_perfect_film": "O at 1.80, 1.82, 1.83 and 1.88 Å; nearest metal Zn at 3.10 Å", "moved_from_there_Å": 0.04, "spin_in_s,_p_and_d": {"r²SCAN": "0.073 0.092 0.008", "LAK": "0.073 0.087 0.007", "HSE06": "0.075 0.095 0.010"}, "isotropic_coupling_MHz": {"r²SCAN": 1394, "LAK": 1403, "HSE06": 1414}, "principal_values_MHz": {"r²SCAN": [1332, 1334, 1516], "LAK": [1339, 1340, 1530], "HSE06": [1350, 1352, 1541]}}, {"nucleus": "¹⁷O of atom 147", "neighbours_(and_how_many_O_each_metal_has)": "Ga at 1.79 Å (3 O), Zn at 1.94 Å (4 O), Zn at 1.96 Å (4 O)", "from_the_defect_Å": 3.13, "in_the_perfect_film": "Ga at 1.80 Å (4 O), Zn at 1.92 Å (4 O), Zn at 1.95 Å (4 O)", "moved_from_there_Å": 0.03, "spin_in_s,_p_and_d": {"r²SCAN": "0.005 0.045 0.000", "LAK": "0.005 0.050 0.000", "HSE06": "0.005 0.043 0.000"}, "isotropic_coupling_MHz": {"r²SCAN": -41.1, "LAK": -43.2, "HSE06": -39.9}, "principal_values_MHz": {"r²SCAN": [-31.6, -31.9, -59.8], "LAK": [-33.7, -34.2, -61.7], "HSE06": [-30.5, -31.1, -58.1]}}, {"nucleus": "¹⁷O of atom 138", "neighbours_(and_how_many_O_each_metal_has)": "Ga at 1.86 Å (3 O), Zn at 1.92 Å (4 O), Zn at 2.01 Å (5 O), Zn at 2.07 Å (4 O)", "from_the_defect_Å": 2.94, "in_the_perfect_film": "Ga at 1.88 Å (4 O), Zn at 1.92 Å (4 O), Zn at 1.98 Å (5 O), Zn at 2.06 Å (4 O)", "moved_from_there_Å": 0.04, "spin_in_s,_p_and_d": {"r²SCAN": "0.006 0.043 0.000", "LAK": "0.006 0.046 0.000", "HSE06": "0.006 0.041 0.000"}, "isotropic_coupling_MHz": {"r²SCAN": -53.4, "LAK": -53.5, "HSE06": -55.3}, "principal_values_MHz": {"r²SCAN": [-44.6, -44.7, -71.0], "LAK": [-44.7, -45.0, -70.7], "HSE06": [-46.3, -46.8, -72.9]}}, {"nucleus": "⁶⁷Zn of atom 46", "neighbours": "O at 1.88, 1.92 and 2.05 Å; nearest metal Zn at 2.66 Å", "from_the_defect_Å": 2.2, "in_the_perfect_film": "O at 1.92, 1.99, 2.01 and 2.11 Å; nearest metal Zn at 2.75 Å", "moved_from_there_Å": 0.32, "spin_in_s,_p_and_d": {"r²SCAN": "0.005 0.008 0.008", "LAK": "0.003 0.008 0.010", "HSE06": "0.005 0.009 0.006"}, "isotropic_coupling_MHz": {"r²SCAN": 22.3, "LAK": 12.7, "HSE06": 21.3}, "principal_values_MHz": {"r²SCAN": [18.9, 21.2, 26.6], "LAK": [8.8, 11.6, 17.7], "HSE06": [18.1, 20.1, 25.7]}}, {"nucleus": "⁶⁷Zn of atom 33", "neighbours": "O at 1.87, 1.87, 1.99 and 2.38 Å; nearest metal Zn at 2.75 Å", "from_the_defect_Å": 4.68, "in_the_perfect_film": "O at 1.84, 1.86 and 1.99 Å; nearest metal Zn at 2.77 Å", "moved_from_there_Å": 0.05, "spin_in_s,_p_and_d": {"r²SCAN": "0.007 0.004 0.001", "LAK": "0.006 0.004 0.001", "HSE06": "0.006 0.004 0.000"}, "isotropic_coupling_MHz": {"r²SCAN": 30.9, "LAK": 27.9, "HSE06": 27.9}, "principal_values_MHz": {"r²SCAN": [29.9, 30.4, 32.3], "LAK": [27.0, 27.3, 29.4], "HSE06": [27.0, 27.3, 29.3]}}, {"nucleus": "⁶⁷Zn of atom 45", "neighbours": "O at 1.94, 1.95, 2.01 and 2.09 Å; nearest metal Zn at 2.85 Å", "from_the_defect_Å": 4.9, "in_the_perfect_film": "O at 1.92, 1.95, 2.02 and 2.10 Å; nearest metal Zn at 2.85 Å", "moved_from_there_Å": 0.01, "spin_in_s,_p_and_d": {"r²SCAN": "0.003 0.003 0.002", "LAK": "0.003 0.003 0.002", "HSE06": "0.003 0.003 0.001"}, "isotropic_coupling_MHz": {"r²SCAN": 15.8, "LAK": 15.0, "HSE06": 13.9}, "principal_values_MHz": {"r²SCAN": [14.9, 15.3, 17.3], "LAK": [14.0, 14.4, 16.7], "HSE06": [13.2, 13.4, 15.2]}}], "ESR_pattern's_standard_deviation_mT": {"whole": {"r²SCAN": 55.8, "LAK": 56.2, "HSE06": 56.6}, "without_the_nucleus_that_adds_most": {"r²SCAN": 2.1, "LAK": 1.8, "HSE06": 1.8}}, "run_times": ["r²SCAN single point with spin, and hyperfine couplings, in VASP (155 atoms): 2,712 s on 16 vCPUs (Intel Xeon).", "LAK single point with spin, and hyperfine couplings, in VASP (155 atoms): 1,378 s on 16 vCPUs (Intel Xeon).", "HSE06 single point with spin, and hyperfine couplings, in VASP (155 atoms): 3,034 s on 32 vCPUs (AMD EPYC)."]}